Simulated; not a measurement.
{"formula": "Sm(HCO2)3", "space_group": "R3m", "property": "lattice thermal conductivity", "of": {"temperature_K": 300}, "method": {"name": "the phonons' Boltzmann equation with three-phonon, four-phonon and isotope scattering, and wave-like tunnelling between branches, on forces from r²SCAN", "program": "Our DFT code, phono3py 4.13 and FourPhonon 1.3, with our own scripts for the force constants", "known_error": "In our tests near 300 K, some in PBEsol, crystals that were too anharmonic for this method or had imaginary modes came out at 0.3 to 4 times the measured value."}, "notes": ["An element's sites are numbered in the order in which the structure lists them.", "Wavevectors q are in the reciprocal axes of the conventional cell. After ≡ comes the shortest equivalent one.", "Our tests of these vibrations against measurement had no crystal with a partly filled 4f shell in the core.", "The remaining notes are on the crystal's structure and ground state.", "Sm is calculated as trivalent, with its 4f electrons held in the core, so their moment and levels are left out. Its PAW file is pslibrary's, regenerated with an added f projector that was set by agreement with VASP.", "Sm's empty 4f level may really lie below the conduction band, and narrow the gap.", "The gap in r²SCAN is usually too narrow, unless a real 4f level lies inside it."], "caution": "Some of these results are doubtful; see the notes after them.", "values": {"conductivity_W_per_m_K": null}, "structure": {"cell": {"a": 10.493, "c": 4.029}, "sites": [["Sm", "3a", 0, 0, 0], ["H", "9b", 0.1614, 0.8386, 0.469], ["C", "9b", 0.18, 0.82, 0.2101], ["O", "9b", 0.1329, 0.8671, 0.9834], ["O", "9b", 0.2489, 0.7511, 0.162]], "relaxed_in": "r²SCAN", "starting_structure": "a measured one from the Crystallography Open Database"}, "ground_state": {"method": "r²SCAN", "program": "our DFT code", "energy_above_hull_meV_per_atom": 125, "magnetic_order_without_4f_moments": "none"}, "notes_on_the_results": {"notes": ["The conductivity isn't settled, since the calculation gives its phonons a mean width of 38.5% of their frequencies, counting none as over 100%, which is too wide for the method, whose limit is 8%. That width may be the method's error, since the crystal has stiff bonds, with phonons up to 3050 cm⁻¹, and where such bonds swing, as in a molecular ion, this method can overstate four-phonon scattering. Without four-phonon scattering, whose calculated rates are unsure once they are so high, the mean width would be 1.9%. The fitted force constants give no imaginary phonon.", "The solution itself came to 1.65 W/(m K), as a mean over directions. That and the figures below may be far off, and count as no values. In our tests, crystals that were too anharmonic mostly came out at 0.4 to 0.9 times their measured conductivities, but CuI at 4 times. The force constants were fitted to the forces in 108 randomly displaced supercells, with Born charges found by perturbation theory in our DFT code with r²SCAN.", "By direction, the solution came to 1.34 W/(m K) in the plane of a and b, and 2.26 along c.", "The heat capacity is 2.27 MJ/(m³ K). In displacements as large as classical thermal motion's, the cubic forces are 14% of the harmonic ones. The strongest bonds set that figure, which says little of a loosely held atom. Over all the modes, most of which carry little heat, the phonons' widths are on average 38.5% of their frequencies, and would be 1.9% without four-phonon scattering. Four-phonon collisions make 46% of the scattering of those that carry the heat.", "Half of the heat is carried by phonons below 48 cm⁻¹, and nine tenths below 102, in a spectrum that reaches 3050 and whose widest gap runs from 1693 to 3047. Half is carried by free paths of over 18 nm, in modes that hold 0.41% of the heat capacity. Half is carried by phonons that are faster than 3.1 km/s, and half by those that live longer than 3.7 ps. These medians follow whichever modes still carry the heat, so more scattering can raise them.", "By frequency, 32% of the heat is carried below 40 cm⁻¹, and from there, in steps of 20 cm⁻¹, the shares are 30, 17, 10, 3 and 3%, with 5% above 140. By branch, counted from the lowest at each wavevector, the first 6 carry 27, 39, 26, 4, 1 and 0%, and the other 33 together 4%.", "These are the 8 modes with the largest shares of the heat on this mesh of 825 wavevectors, each with its number of equivalent wavevectors, its frequency, speed and lifetime, and their joint share: branch 2 at q = (1/5, 0, 0), ×6, 23 cm⁻¹, 3.1 km/s, 26 ps, 9.9%; branch 3 at q = (1/5, 0, 0), ×6, 45 cm⁻¹, 5.8 km/s, 4.2 ps, 5.5%; branch 1 at q = (1/5, 0, 0), ×6, 21 cm⁻¹, 3.1 km/s, 13 ps, 5.0%; branch 3 at q = (0, 0, 1/11), ×2, 45 cm⁻¹, 5.8 km/s, 7.7 ps, 4.0%; branch 3 at q = (0, 1/5, 1/11), ×6, 63 cm⁻¹, 5.5 km/s, 3.6 ps, 3.9%; branch 3 at q = (1/5, 0, 1/11), ×6, 59 cm⁻¹, 5.1 km/s, 3.7 ps, 3.5%; branch 2 at q = (0, 1/5, 1/11), ×6, 35 cm⁻¹, 3.3 km/s, 8.3 ps, 3.3%; branch 2 at q = (0, 0, 1/11), ×2, 23 cm⁻¹, 3.0 km/s, 20 ps, 2.8%. The modes nearest Γ also stand for the longer waves that the mesh misses, so their shares, and those of the lowest frequencies, depend on the mesh. The four-phonon rates are sampled at random, so the lifetime and share of a mode that is scattered mostly that way can be far off.", "It would be 101% higher without four-phonon scattering, the same with one isotope of each element, and the same by relaxation times. The rise without four-phonon scattering is more than those collisions' share suggests, partly since it rests on modes with little other scattering, which are sampled coarsely. Tunnelling between modes gives 38% of it, or 0.63 W/(m K), which is left out of the shares of the heat above. Our own correction for the longest sound waves, which phono3py's mesh samples poorly, gives 12% of the conductivity. In grains of 100 nm, whose walls scatter every phonon, it is 1.45 W/(m K), or 88% as much. That includes 0.63 W/(m K) of tunnelling, which was calculated again with the walls' scattering added to the modes' widths. Of the heat in those grains, tunnelling aside, half is carried below 56 cm⁻¹ and nine tenths below 110, and the lowest three branches carry 90%. With tunnelling, the conductivity within such a grain is 1.16 W/(m K) along a, 1.16 along b and 2.02 along c. Tunnelling isn't calculated again for the mean values without four-phonon scattering and with one isotope of each element, but is held at 0.63 W/(m K).", "By the fitted force constants, the lowest optical mode at Γ is 136 cm⁻¹, moving the atoms mostly perpendicular to c, with 91% of its kinetic energy on O (73% on O1 and 17% on O2); and the lowest mode of the waves that double the cell, at q = (0, 1/2, 1) ≡ (1/2, 1/2, 0), is 64 cm⁻¹, with 72% of its kinetic energy on Sm and 22% on O (12% on O2 and 10% on O1). A mode can be low because its atoms are heavy, so these shares needn't show which atom is held most loosely.", "At 300 K its phonons are strongly damped. Heat then also shifts their frequencies, which is left out, and can change the value by a third or more. The widths and the four-phonon share may be too high, and the conductivity too low, since the crystal has stiff bonds, with phonons up to 3050 cm⁻¹, and where such bonds swing, as in a molecular ion, this method can overstate four-phonon scattering. The 4f levels of Sm, which scatter phonons and hold heat in a real crystal, are left out. Hydrogen's zero-point motion is large, and its effect on the force constants is left out. In our test, r²SCAN gave LiH 1.5 times its measured conductivity, and NaH 3 times a pressed pellet's.", "A separate calculation of its harmonic spectrum, by frozen waves, found no imaginary mode at its own wavevectors."]}, "run_times": {"this_property": ["Drawing of randomly displaced supercells: 2 s on 4 vCPUs (AMD EPYC).", "Our DFT code, r²SCAN single point, 78 runs: from 6 s (39 atoms, 2×2×2 k-mesh) to 21 s (65 atoms, 6 k-points) on 4 vCPUs, summing to 15 min.", "Our DFT code, r²SCAN single point, 34 runs (65 atoms): from 4 s (2×2×2 k-mesh) to 11 s (9 k-points) on 16 vCPUs (AMD EPYC), summing to 4.7 min.", "Our DFT code, r²SCAN DFPT permittivity and Born charges with their ground state (13 atoms, 112 k-points): 33 s on 16 vCPUs (AMD EPYC).", "phono3py and FourPhonon, phonon Boltzmann transport with three-phonon scattering and randomly sampled four-phonon processes, after a fit of force constants to given forces (13 atoms, 825 three-phonon q-points): 3.3 min on 16 vCPUs (AMD EPYC).", "Together these used 3.3 vCPU-hours."]}}